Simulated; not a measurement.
{"formula": "S", "space_group": "P2_12_12_1", "property": "electric field gradients and quadrupole couplings", "method": {"name": "r²SCAN+rVV10", "program": "dft", "known_error": "In our tests on 74 crystals, 83 quadrupole couplings of various elements lay typically 10% from the measured ones, and within 25% four times in five, though small ones can be far off."}, "notes": ["The gradients are for atoms at rest. Vzz is the tensor's principal value of largest size. A coupling is the size of eQVzz/h, for the isotope's tabulated quadrupole moment Q (Stone, IAEA, INDC(NDS)-0833, 2021). A site's number counts its element's sites in the structure's order.", "The remaining notes are on the crystal's structure and ground state.", "A crystal with this formula and space group has been made, but this one began from another, predicted structure, and needn't have the same arrangement of atoms.", "Another structure of this formula, a measured one (COD 9011362) in space group Fddd, made of separate S₈ molecules, lies 29 meV per atom below the crystal.", "The gap in r²SCAN+rVV10 is typically 20 to 30% too narrow, by our tests."], "caution": "The crystal's structure or ground state is in some doubt; see the notes after the results.", "structure": {"cell": {"a": 7.056, "b": 6.782, "c": 8.197}, "sites": [["S", "4a", 0.0083, 0.156, 0.0868], ["S", "4a", 0.2372, 0.576, 0.3041], ["S", "4a", 0.2883, 0.7686, 0.1086], ["S", "4a", 0.2505, 0.0458, 0.2005]], "relaxed_in": "r²SCAN+rVV10", "starting_structure": "a calculated one from the Alexandria database"}, "values": {"sites": {"S1": {"Vzz_1e21_V_per_m2": -26.0, "asymmetry": 0.64, "Vzz_axis": "at 88° to its shortest bond (to S)", "isotope": "33S", "quadrupole_coupling_size_MHz": 43.7, "highest_NQR_line_MHz": 23.3}, "S2": {"Vzz_1e21_V_per_m2": -25.7, "asymmetry": 0.61, "Vzz_axis": "at 83° to its shortest bond (to S)", "isotope": "33S", "quadrupole_coupling_size_MHz": 43.1, "highest_NQR_line_MHz": 22.9}, "S3": {"Vzz_1e21_V_per_m2": -27.5, "asymmetry": 0.56, "Vzz_axis": "at 90° to its shortest bond (to S)", "isotope": "33S", "quadrupole_coupling_size_MHz": 46.2, "highest_NQR_line_MHz": 24.3}, "S4": {"Vzz_1e21_V_per_m2": -25.4, "asymmetry": 0.6, "Vzz_axis": "at 88° to its shortest bond (to S)", "isotope": "33S", "quadrupole_coupling_size_MHz": 42.6, "highest_NQR_line_MHz": 22.5}}}, "ground_state": {"method": "r²SCAN+rVV10", "program": "dft", "energy_above_hull_meV_per_atom": 29, "magnetic_order": "none"}, "notes_on_the_results": {"notes": ["By Löwdin's projections, S1's p orbital along the axis of Vzz holds 1.81 electrons, and the two across it 1.13 each on average; S2's p orbital along the axis of Vzz holds 1.81 electrons, and the two across it 1.15 each on average; S3's p orbital along the axis of Vzz holds 1.84 electrons, and the two across it 1.14 each on average. These counts move charge from anions to cations, so they compare only between sites with like neighbours, and to about 0.03 electron. In our tests such counts followed large changes of a gradient, but not always those of about 10%.", "The remaining notes are on the crystal's structure and ground state.", "The crystal's relaxation moved far from the starting structure."]}, "run_times": {"this_property": ["r²SCAN+rVV10 single point with electric field gradients (16 atoms, 96 k-points): 24 s on 4 vCPUs (AMD EPYC).", "r²SCAN+rVV10 single point (16 atoms, 96 k-points): 36 s on 4 vCPUs (AMD EPYC).", "Together these used 4.0 vCPU-minutes."]}}